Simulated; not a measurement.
{"step": "NiCl2* + H* → NiCl* + HCl*", "face": "δ-Ni₂Si(100)", "about": "Part of a network of reactions for the thermal atomic layer deposition of Ni2Si on itself. The slab was cut from the crystal at rev-vdW-DF2's lattice (a = 5.016, b = 3.715, c = 7.040 Å), and is 6.9 Å thick, with its lowest 44% of atoms held and Ni outermost. In rev-vdW-DF2 it had the lowest surface energy, by only 1 to 3%, of 57 endings of 9 low-index faces that aren't polar, each in its smallest cell, at chemical potentials midway between those of the film's equilibria with its two neighbouring solids. In rev-vdW-DF2's tests of this slab with Cl, CO and an adatom, a finer k-mesh than the energies' moved an energy of adsorption by up to 0.007 eV (0.5%), a wider cell (where the site was the same) by 0.009 eV (0.7%), and more held layers by 0.07 eV (5.0%), where the percentages are of those energies' mean size. The film is taken to be this form of the crystal, though it may grow in another, or be amorphous.", "method": "Plane-wave PAW DFT in our DFT code. rev-vdW-DF2 made the structures and vibrations, from starts that learned potentials proposed, and r²SCAN+rVV10, optB88-vdW and RPBE are single points on those structures. optB88-vdW is close kin to rev-vdW-DF2, so their agreement shows little, and RPBE has no dispersion, so it binds large fragments too weakly. A star marks what is adsorbed. Each fragment is alone in its cell on a clean face, where a film that grows is crowded and rough. Energies are electronic, with no zero-point energy unless they say so. The slab is Ni48Si24, with its lowest 32 atoms held, in a cell of 1.05 nm² by 22.5 Å, with a dipole correction. Its k-mesh is 2×2 shifted for structures and 3×3 for energies, which are extrapolated from a Gaussian smearing of 0.2 eV. Each energy had a search for lower electronic states. rev-vdW-DF2's also tested for a magnet, and the other methods have spin only where it found one. Wavenumbers are with the slab held still, so by the reduced mass the stretch of a bond to one of its atoms is too low, by up to about half where that atom is much the lighter. Reactants and products are each at their lowest found, and apart, from runs that aren't among those timed here. For a metal complex that any cycle doses, a whole silane, H2, O2, O3 and N2O, that is only among the forms in which it lands from the gas. Atoms count as bonded within 1.22 times the sum of their covalent radii plus 0.1 Å, and hollows of different stacking aren't told apart.", "search": "The learned potential PET-MAD began 36 scans and 80 guesses with the bonds half made, and refined the lowest, which it also tried at 24 other places. Another learned potential climbed from 32 copies of the lowest tops. DFT tried 3 of the lowest paths, and a lower one may exist. Moves between sites and conformers are taken to be faster than the step. One calculator jumped between all these structures, which is the likely cause of any warning on its trajectory's energy.", "known_errors": ["Against 15 barriers of small molecules on Ru, Rh, Ir and NiAl, derived from measurements (three are those of functionals that match molecular beams, one of them RPBE), the mean absolute error was 0.41 eV (46% of the mean size) in rev-vdW-DF2, 0.50 (55%) in r²SCAN+rVV10, 0.35 (39%) in optB88-vdW and 0.16 (18%) in RPBE. On average rev-vdW-DF2 put the 7 from the gas 0.56 eV (77%) too low, the 5 splittings on the surface 0.29 eV (31%) too low and the 3 recombinations 0.28 eV (22%) too high. In rev-vdW-DF2, 29 differences between them of over 0.2 eV (0.87 on average) were 58% off, and 86% had the right sign. So rev-vdW-DF2 missed our pass mark (0.2 eV and 25%, with differences under 50% off and 85% right in sign). RPBE met it. Trends between faces are barely tested. No measured case had a halogen, a precursor or a large ligand, or was on Mo or a silicide.", "In all 26 whole reactions that were checked against tabulated enthalpies (of metal halides, carbonyls and RuO₄), all four methods put the way from the gaseous precursor to the film too far uphill, by a mean 1.6 to 1.9 eV a molecule (47% to 57% of the mean size). Their spread doesn't show this error, and how it's shared among the steps is unknown.", "A random 162 steps were searched again on PET-MAD alone, about three times as hard and from another seed. In rev-vdW-DF2 its top was over 0.1 eV lower (about 14% of a typical barrier) in 24, and that much higher in 11. Only 10 of the lower ones were converged saddles that lead to the products, and those were at most 0.5 eV lower.", "As a test of the program alone, VASP made r²SCAN+rVV10 single points on the same structures for 1099 steps of smaller fragments without spin. Its barriers differed from our DFT code's by a mean 0.004 eV (0.6% of their mean size), and by at most 0.03."], "outcome": "The top is a saddle that was converged on DFT's forces, with a negative curvature along its mode. DFT relaxations from its two sides gave the structures before and after it. Those could stop at 0.05 eV/Å, so either may be a shelf and no true minimum.", "top_above_the_reactants_eV": {"rev-vdW-DF2": 1.15, "r²SCAN+rVV10": 1.25, "optB88-vdW": 1.16, "RPBE": 1.02, "range": "0.23 eV, 20% of their mean size (0.10 eV without RPBE)"}, "reaction_energy_eV": {"rev-vdW-DF2": 0.89, "r²SCAN+rVV10": 0.91, "optB88-vdW": 0.91, "RPBE": 0.83, "range": "0.08 eV, 9% of their mean size (0.02 eV without RPBE)", "signs": "agree"}, "rates": {"about": "By transition-state theory, at kT/h over the highest in free energy of the top and the two sides, with no tunnelling, diffusion or count of equivalent paths. Where two fragments meet, a constant is per site, and is to be multiplied by both coverages. The adsorbate's atoms vibrate harmonically on a rigid slab, with imaginary modes and those under 50 cm⁻¹ raised to that, which understates the entropy of what is loosely bound.", "°C": [200, 300, 400], "forward": {"rev-vdW-DF2_zero_point_change_to_the_top_eV": -0.05, "rev-vdW-DF2_prefactor_over_the_top_at_300_°C_per_s": "1.4e+13", "log10_rate_constant_per_s": {"rev-vdW-DF2": [1.4, 3.5, 5.0], "r²SCAN+rVV10": [0.3, 2.6, 4.2], "optB88-vdW": [1.3, 3.4, 4.9], "RPBE": [2.8, 4.6, 5.9], "range": [2.5, 2.0, 1.7], "range_without_RPBE": [1.1, 0.9, 0.8]}}, "backward": {"rev-vdW-DF2_zero_point_change_to_the_top_eV": -0.08, "rev-vdW-DF2_prefactor_over_the_top_at_300_°C_per_s": "9.8e+11", "log10_rate_constant_per_s": {"rev-vdW-DF2": [10.1, 10.4, 10.7], "r²SCAN+rVV10": [9.2, 9.7, 10.0], "optB88-vdW": [10.2, 10.5, 10.7], "RPBE": [10.8, 11.0, 11.1], "range": [1.6, 1.3, 1.1], "range_without_RPBE": [1.0, 0.8, 0.7]}}}, "in_rev-vdW-DF2": {"apart": {"NiCl2*": "Ni to 2 Ni and 2 Si; Cl to 1 Ni; Cl to 2 Ni", "H*": "H to 2 Ni", "NiCl*": "Ni to 2 Ni and 2 Si; Cl to 2 Ni", "HCl*": "Cl to 1 Ni"}, "along_the_path": {"before": {"eV_against_the_top_on_the_structures_mesh": -1.08, "parting_Ni1–Cl2_Å": 2.33, "forming_Cl2–H4_Å": 3.03, "bonded": "Ni to 3 Ni and 2 Si; Cl to 2 Ni; Cl to 1 Ni; H to 2 Ni"}, "top": {"eV_against_the_top_on_the_structures_mesh": 0.0, "parting_Ni1–Cl2_Å": 4.22, "forming_Cl2–H4_Å": 1.47, "bonded": "Ni to 4 Ni and 2 Si; Cl to 1 Ni (×2); H to 1 Ni"}, "after": {"eV_against_the_top_on_the_structures_mesh": 0.0, "parting_Ni1–Cl2_Å": 4.2, "forming_Cl2–H4_Å": 1.45, "bonded": "Ni to 4 Ni and 2 Si; Cl to 1 Ni (×2); H to 1 Ni"}}, "at_the_top": {"bonds_to_the_slab_Å": {"Ni1–Si(s)": [2.27, 2.3], "Ni1–Ni(s)": [2.48, 2.54, 2.57, 2.7], "Cl2–Ni(s)": [2.33], "Cl3–Ni(s)": [2.29], "H4–Ni(s)": [1.74]}, "own_bonds_Å": {"Ni1–Cl3": 2.2, "Cl2–H4": 1.47}, "bader_charge_e": -0.59, "bader_charges_e": {"Ni1": 0.06, "Cl2": -0.35, "Cl3": -0.48, "H4": 0.18}, "work_function_eV": {"clean": 4.95, "with_it": 5.31}, "d_band_centre_of_the_bonded_atoms_when_clean_eV": -1.64, "largest_move_of_a_slab_atom_Å": 0.48, "wavenumbers_cm-1": "41 49 66 101 104 140 183 187 310 313 477 1307", "structure_Å": "Ni1 0.00 0.00 0.46; Cl2 3.61 1.04 2.39; Cl3 -0.12 -1.66 1.90; H4 4.24 1.75 1.26; Ni(s) -0.39 -0.57 -1.92; Ni(s) 1.25 1.32 -1.32; Si(s) -0.94 1.78 -0.58; Si(s) 1.84 -0.83 -0.66; Ni(s) -2.45 0.02 -0.69; Ni(s) 0.19 -2.47 -0.22; Ni(s) 3.35 0.82 0.09"}}, "doubts": ["Some of these results are doubtful; see the notes after them."], "notes_on_the_results": {"doubts": ["On a rigid slab the saddle has no imaginary mode, so its lowest one is left out of the rates."]}, "run_times": ["a search for a fragment's poses with the learned potential PET-MAD (75 atoms): 474 s on 16 vCPUs (AMD EPYC).", "a search for a step's saddles with the learned potential PET-MAD (76 atoms): 3,229 s on 16 vCPUs (Intel Xeon).", "rev-vdW-DF2 search for a saddle and its ends in our DFT code, with the learned potential PET-MAD choosing the steps (76 atoms): 1,639 s on 16 vCPUs (Intel Xeon).", "rev-vdW-DF2 relaxation of a slab in our DFT code (72 atoms): 23 s on 16 vCPUs (AMD EPYC).", "rev-vdW-DF2 single point on a slab in our DFT code, with a search for lower electronic states, 3 runs (72 to 76 atoms): 21 to 1,163 s each on 16 vCPUs (AMD EPYC, Intel Xeon).", "r²SCAN+rVV10 single point on a slab in our DFT code, with a search for lower electronic states, 2 runs (72 to 76 atoms): 89 to 182 s each on 16 vCPUs (AMD EPYC, Intel Xeon).", "optB88-vdW single point on a slab in our DFT code, with a search for lower electronic states, 2 runs (72 to 76 atoms): 32 to 96 s each on 16 vCPUs (AMD EPYC, Intel Xeon).", "RPBE single point on a slab in our DFT code, with a search for lower electronic states, 2 runs (72 to 76 atoms): 26 to 77 s each on 16 vCPUs (AMD EPYC, Intel Xeon).", "searches for saddles and their ends with a learned potential, and not DFT (76 atoms): 11 s on one shared H100.", "rev-vdW-DF2 force constants of an adsorbate by finite differences in our DFT code (76 atoms): 214 s on 16 vCPUs (AMD EPYC)."]}